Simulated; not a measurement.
{"formula": "MnAl2Si", "space_group": "P6_3/mmc", "property": "magnetic ordering temperature, exchange couplings and magnons", "method": {"name": "r²SCAN linear response, with a classical Monte Carlo", "program": "The DFT code and UppASD 6.0.2"}, "notes": ["The spins are turned slightly, with all the electrons free to relax, and the energy is mapped on E = −Σ J e·e over pairs of unit vectors, so a positive J favours parallel spins.", "The Curie–Weiss temperature is much rougher than an ordering temperature, and can have the wrong sign where couplings compete.", "A coupling's neighbours are the number of such pairs that an atom of its first site has, on average.", "The remaining notes are on the crystal's structure and ground state.", "r²SCAN can give a metal moments that are too large, or that the real one lacks, and can choose the wrong order."], "caution": "Some of these results are doubtful; see the notes after them.", "structure": {"cell": {"a": 3.983, "c": 7.944}, "sites": [["Mn", "2c", "1/3", "2/3", 0.25], ["Al", "4f", "1/3", "2/3", 0.5798], ["Si", "2b", 0, 0, 0.25]], "relaxed_in": "r²SCAN", "starting_structure": "a calculated one from the Alexandria database"}, "values": {"neel_temperature_K": 96, "mean_field_temperature_K": 190, "curie_weiss_temperature_K": -293, "model_keeps_the_order": true, "magnon_bandwidth_meV": 323, "fastest_magnon_speed_km_per_s": 120, "slowest_magnon_speed_km_per_s": 40, "mean_spins_with_what_they_induce_μB": {"Mn": 0.64}, "chief_couplings": [{"pair": "Mn–Mn", "distance_Å": 3.98, "neighbours": 6, "spins": "67% opposed", "J_meV": -12.8}, {"pair": "Mn–Mn", "distance_Å": 4.59, "neighbours": 6, "spins": "67% opposed", "J_meV": -4.7}, {"pair": "Mn–Mn", "distance_Å": 6.08, "neighbours": 2, "spins": "parallel", "J_meV": 0.8}, {"pair": "Mn–Mn", "distance_Å": 6.08, "neighbours": 4, "spins": "parallel", "J_meV": 0.5}, {"pair": "Mn–Mn", "distance_Å": 6.9, "neighbours": 2, "spins": "parallel", "J_meV": 2.2}, {"pair": "Mn–Mn", "distance_Å": 6.9, "neighbours": 4, "spins": "opposed", "J_meV": 0.8}, {"pair": "Mn–Mn", "distance_Å": 7.27, "neighbours": 12, "spins": "67% opposed", "J_meV": 0.8}, {"pair": "Mn–Mn", "distance_Å": 7.94, "neighbours": 2, "spins": "parallel", "J_meV": -1.0}, {"pair": "Mn–Mn", "distance_Å": 7.97, "neighbours": 6, "spins": "parallel", "J_meV": 2.0}]}, "ground_state": {"method": "r²SCAN", "program": "dft", "energy_above_hull_meV_per_atom": 58, "magnetic_order": "antiferromagnetic"}, "notes_on_the_results": {"notes": ["The state that began with all its spins parallel has lost its moments, and lies 12 meV per spin above this order in r²SCAN, which is far less than parallel spins do in the model. So its spins don't follow the model, and none of these values can be relied on.", "In this calculation it is a metal.", "All of one atom's couplings add up to: Mn +52.5 meV. In such a sum each counts as positive where it favours this order. The model fades them out between 12 and 24 Å, and each sum is of the faded ones, though the chief couplings are given whole. Pairs that the crystal's symmetry relates have different couplings in this order, which no Heisenberg model on a rigid lattice would give. One cause may be that the order strains the cell, so that the pairs' lengths differ from those listed by up to 0.05 Å. The couplings are therefore averaged for all but the magnons, and then add up to: Mn +49.2 meV. In the model, parallel spins lie 62 meV per spin above this order, with the structure held.", "In the model this order is stable against every small turn, so no spiral, canting or other order lies lower.", "Moments this small change their size as they turn, which the model leaves out, so the temperatures may be wrong by a factor of two or more. Couplings that oppose this order cancel 54% of those that favour it. The Monte Carlo's figure is sensitive to errors in that share.", "The magnons are from linear spin-wave theory without anisotropy. The higher magnons would be broadened by the electrons' spin flips. The model holds these small moments at a fixed size, so its magnons may be far off.", "The response is on a k-mesh of 504 points, with a smearing of 0.1 eV.", "A metal's distant couplings converge slowly. In our test on 142 metals of up to 16 atoms, by the force theorem, a k-mesh 1.5 times as fine, with the couplings faded out by 36 Å, changed the mean-field temperature by a median 1%. It changed those stiffnesses and magnon speeds that we would give as values by a median 3%, and one in ten by over 14%, and it reversed the order's stability against small turns in 9 of the metals.", "The remaining notes are on the crystal's structure and ground state.", "In its magnetic order, a distortion strains the crystal by up to 0.6%, which is averaged out in the structure that is given."]}, "run_times": {"this_property": ["r²SCAN single point (16 atoms, 72 k-points, spin-polarised, light settings): 8 s on 4 vCPUs (AMD EPYC).", "r²SCAN single point with exchange couplings (16 atoms, 504 k-points, spin-polarised): 10 min on 8 vCPUs (Intel Xeon).", "UppASD, classical Heisenberg Monte Carlo temperature scan with the model's ground state and spin waves (4 spins and 2,120 couplings per cell, supercells of some thousands of spins): 7.1 min on 2 vCPUs (AMD EPYC).", "Together these used 95 vCPU-minutes."]}}